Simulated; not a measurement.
{"formula": "La3GaSi", "space_group": "P2_1/m", "property": "electric field gradients and quadrupole couplings", "method": {"name": "r²SCAN", "program": "dft", "known_error": "In our tests on 74 crystals, 83 quadrupole couplings of various elements lay typically 10% from the measured ones, and within 25% four times in five, though small ones can be far off."}, "notes": ["The gradients are for atoms at rest. Vzz is the tensor's principal value of largest size. A coupling is the size of eQVzz/h, for the isotope's tabulated quadrupole moment Q (Stone, IAEA, INDC(NDS)-0833, 2021). A site's number counts its element's sites in the structure's order.", "At La1, La2, La3 and Si, a coarser mesh of k-points may change the gradient by up to a quarter, or by 0.04 × 10²¹ V/m² where it is small."], "values": {"sites": {"La1": {"Vzz_1e21_V_per_m2": -15.1, "asymmetry": 0.24, "isotope": "139La", "quadrupole_coupling_size_MHz": 75.2, "highest_NQR_line_MHz": 16.0}, "La2": {"Vzz_1e21_V_per_m2": -7.13, "asymmetry": 0.01, "isotope": "139La", "quadrupole_coupling_size_MHz": 35.5, "highest_NQR_line_MHz": 7.61}, "La3": {"Vzz_1e21_V_per_m2": 26.8, "asymmetry": 0.51, "isotope": "139La", "quadrupole_coupling_size_MHz": 133, "highest_NQR_line_MHz": 27.8}, "Ga": {"Vzz_1e21_V_per_m2": -4.41, "asymmetry": 0.47, "Vzz_axis": "along b", "isotope": "69Ga", "quadrupole_coupling_size_MHz": 18.2, "highest_NQR_line_MHz": 9.44}, "Si": {"Vzz_1e21_V_per_m2": -2.0, "asymmetry": 0.34}}}, "structure": {"cell": {"a": 6.839, "b": 4.751, "c": 8.653, "beta": 90.49}, "sites": [["La", "2e", 0.2438, 0.25, 0.0481], ["La", "2e", 0.2412, 0.25, 0.4581], ["La", "2e", 0.7478, 0.25, 0.2127], ["Ga", "2e", 0.5653, 0.25, 0.7505], ["Si", "2e", 0.942, 0.25, 0.7505]], "relaxed_in": "r²SCAN", "starting_structure": "a calculated one from the Alexandria database"}, "ground_state": {"method": "r²SCAN", "program": "dft", "energy_above_hull_meV_per_atom": 47, "magnetic_order": "none"}, "notes_on_the_results": {"notes": ["By Löwdin's projections, Ga's p orbital along the axis of Vzz holds 0.84 electrons, and the two across it 0.76 each on average. These counts move charge from anions to cations, so they compare only between sites with like neighbours, and to about 0.03 electron. In our tests an imbalance of under 0.2 electron followed the gradient poorly."]}, "run_times": {"this_property": ["r²SCAN single point with electric field gradients, 2 runs (10 atoms): 22 s (700 k-points) and 34 s (1,404 k-points) on 16 vCPUs (AMD EPYC).", "r²SCAN single point (10 atoms, 320 k-points): 18 s on 16 vCPUs (AMD EPYC).", "Together these used 20 vCPU-minutes."]}}